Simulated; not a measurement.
{"formula": "Hf5Re24", "space_group": "I-43m", "property": "orbital make-up of the electronic states", "method": {"name": "r²SCAN, with Löwdin's projections of the states", "program": "our DFT code", "known_error": "In our tests on 61 crystals, our DFT code and VASP agreed within 0.05 eV on a centre and 1 point on a share nine times in ten, but another choice of orbitals often changes a share by 10 to 60% of itself, and typically moves a centre by 0.1 eV, or by 0.3 for an early metal's d and 0.7 for a metal's p."}, "notes": ["Our DFT code projects the states on free atoms' orbitals, made orthogonal by Löwdin's method, and our own script averages over energy, so counts and shares are approximate.", "A shell's centre is the mean energy of the middle 80% of its filled states, over all its element's atoms, and its marks are the means around their 10% and 90% points. Its count includes its share of the bonds, so a formally empty shell has one too.", "Energies are from the Fermi level, and states are counted down to −12 eV, or −17 for Hf 5d. A shell may have gaps between its marks, so its centre is a mean and needn't be a level. Weight in a distant band can pull a mark far out, and the centre too.", "Densities of states are of both spins, and are converged to about 5%, except beside narrow peaks and in dips. Those at the Fermi level are averaged over about 0.1 eV, so beside a steep edge they take in its tail.", "The rest of the states lies in shells that aren't named, such as most elements' outer s, or in no orbital, as between the atoms. Most metals' empty p shells aren't projected on, so their neighbours' counts and shares take in part of that weight.", "These states are calculated without spin–orbit coupling, which would split Hf 5d and Re 5d."], "values": {"filled_shells": {"Hf 5d": {"electrons_per_atom": 3.1, "centre_eV": -3.06, "lower_mark_eV": -6.0, "upper_mark_eV": -0.8}, "Re 5d": {"electrons_per_atom": 5.9, "centre_eV": -3.37, "lower_mark_eV": -5.8, "upper_mark_eV": -1.0}}, "states_at_the_fermi_level_per_eV_per_atom": 0.78, "mean_states_per_eV_per_atom_in_ranges_from_the_fermi_level": {"−1.5 to 0 eV": 0.67, "−0.3 to 0 eV": 0.52, "0 to 0.3 eV": 0.81, "0 to 1.5 eV": 0.69}, "shares_at_the_fermi_level_percent": {"Re 5d": 81, "Hf 5d": 10, "the rest": 8}, "states_at_the_fermi_level_per_eV_per_atom_of_its_element": {"Hf 5d": 0.47, "Re 5d": 0.77}}, "structure": {"cell": {"a": 9.714}, "sites": [["Hf", "2a", 0, 0, 0], ["Hf", "8c", 0.186, 0.186, 0.186], ["Re", "24g", 0.0911, 0.0911, 0.7151], ["Re", "24g", 0.1404, 0.1404, 0.4639]], "relaxed_in": "r²SCAN", "starting_structure": "a calculated one from the Materials Project"}, "ground_state": {"method": "r²SCAN", "program": "our DFT code", "energy_above_hull_meV_per_atom": 0, "magnetic_order": "none"}, "notes_on_the_results": {"notes": ["Within 1.5 eV of the Fermi level the density of states, per eV and atom and averaged over about 0.1 eV, is highest (1.05) at −0.95 eV. Within 1.5 eV of the Fermi level it is lowest (0.34) at +0.70 eV."]}, "run_times": {"this_property": ["Our DFT code, r²SCAN single point with density of states (29 atoms, 5×5×5 k-mesh, 10×10×10 k-mesh for the density of states): 3.6 min on 16 vCPUs (Intel Xeon)."]}}